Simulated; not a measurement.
{"formula": "Y3Pd7Au2", "space_group": "R-3m", "property": "optical response and colour of a metal", "method": {"name": "r²SCAN", "program": "dft", "known_error": "In our tests on 21 metals, its reflectance near 633 nm missed the measured one by 4 percentage points in the median, but by 19 to 28 in copper, TiN and AuAl₂, and in an earlier test by 38 in VN."}, "notes": ["The spectrum is that of independent particles, without local fields or spin–orbit coupling. The free electrons' damping isn't calculated, but taken as 0.1 eV. The transitions between bands are smeared by 0.1 eV, and their lifetimes, which would smooth peaks and dips, are left out.", "A reflectance is a flat surface's at normal incidence, and the colour is that of its mirror reflection in daylight. They and ε are means over polarisations. The film is free-standing and has that mean ε, and the sunlight is AM1.5G. The sphere is far smaller than the wavelength, and a value for a range is a mean over photon energy.", "The lowest plasmon is taken as the first energy at which ε₁ rises through zero with an ε₂ under 2, or under 5 if that zero is sharp. The strongest peak of energy loss can lie far higher. Over 8 eV ε₁ often grazes zero, so the plasmon can be many eV wide, and another zero could have counted. Its energy hasn't been tested against measurement."], "structure": {"cell": {"a": 5.39, "c": 26.64}, "sites": [["Y", "3a", 0, 0, 0], ["Y", "6c", 0, 0, 0.1387], ["Pd", "3b", 0, 0, 0.5], ["Pd", "18h", 0.1647, 0.8353, 0.2471], ["Au", "6c", 0, 0, 0.3337]], "relaxed_in": "r²SCAN", "starting_structure": "a guess, made by putting other elements into a known structure and scaling its cell"}, "values": {"unscreened_plasma_energy_of_free_electrons_eV": 2.92, "least_unscreened_plasma_energy_over_polarisations_eV": 2.71, "polarisation_of_plasmon_and_onset": "along c", "lowest_plasmon_eV": 8.33, "interband_onset_eV": null, "reflectance_percent": {"450 nm": 59, "550 nm": 58, "633 nm": 60, "650 nm": 60}, "permittivity_at_633_nm": {"ε1": -4.4, "ε2": 20}, "interband_ε2": {"0.5 eV": 92, "0.75 eV": 61, "1 eV": 46, "1.25 eV": 37, "1.5 eV": 27, "2 eV": 20, "3 eV": 11, "5 eV": 6.3}, "plasmonic_quality_−ε1/ε2_at_633_nm": 0.22, "colour_CIELAB": {"L*": 81, "a*": 1, "b*": 0, "C*": 1}, "sunlight_absorbed_by_an_opaque_piece_percent": 38, "daylight_through_a_10_nm_film_percent": 24, "width_of_hyperbolic_range_eV": 0.0, "absorption_of_a_small_sphere_in_water_um2_per_um3": {"400 to 700 nm": 17, "700 to 1350 nm": 4.5}, "mean_interband_ε2_from_800_to_2500_nm": 50}, "ground_state": {"method": "r²SCAN", "program": "dft", "energy_above_hull_meV_per_atom": 164, "magnetic_order": "none"}, "notes_on_the_results": {"notes": ["The free electrons' plasma energy is 2.92 eV (2.7 across c and 3.3 along c). The plasmon is given for light polarised along c, where the crystal conducts best. With the transitions between bands, the lowest plasmon lies at 8.33 eV, where that polarisation's ε₁ rises through zero and ε₂, with the free electrons' part, is 1.4.", "For light polarised along c, the ε₂ of the transitions between bands is already over 1 at 0.3 eV, the lowest energy that is looked at, so no onset is given. A clear window, in which it stays under 1 just above the plasmon, is looked for only where the plasmon lies under 5 eV.", "At 633 nm, by axis, ε is −0.07 + 22i across c and −13 + 17i along c. Depending on the polarisation, it reflects 55% across c and 69% along c, a contrast of 14 points.", "The absorption of a small sphere of it in water has no strong, clear peak between 0.5 and 5 eV, but rises to 75 μm² per μm³ by 5 eV. The sphere's plasmon needs ε₁ near −3.5 and a small ε₂.", "From 1.52 eV to 1.93 eV, ε₁ is negative for one polarisation and positive for another, and that is the widest of several such stretches. But to count as hyperbolic it has to be larger in size than ε₂ in both, and no such range is 0.05 eV wide. Within that stretch it comes nearest at 1.68 eV, where ε is 1.8 + 23i across c and −22 + 25i along c."]}, "run_times": {"this_property": ["r²SCAN single point with independent-particle optics (12 atoms, 256 k-points, 215 bands, k·p interpolation between the k-points): 2.0 min on 4 vCPUs (AMD EPYC)."]}}